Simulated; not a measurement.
{"formula": "Sr2Pt4Si2As", "space_group": "I-4m2", "property": "Bader charges", "method": {"name": "r²SCAN, with Bader's analysis of the density", "program": "our DFT code", "known_error": "In our tests on over 100 crystals, our DFT code's and VASP's mean charges of an element differed by 0.01 e in the median, and by about 0.3 e at most, in perchlorates, where our DFT code's match a calculation with all the electrons."}, "notes": ["Sites are numbered by element in the order of the structure's list, and are given only where an element's atoms differ by 0.05 e or more.", "A Bader charge is not an oxidation state: in a salt it's usually smaller, and in an alloy it also counts how the atoms share the space.", "Our own script averages the atoms' charges, and gives any maximum of the density on a bond between two like atoms of a non-metal or metalloid to those atoms.", "Electrons between the atoms, as in an electride, count as an atom's unless the density has a maximum there.", "The values leave out spin–orbit coupling."], "values": {"mean_charges_e": {"Sr": 1.43, "Pt": -1.08, "Si": 0.84, "As": -0.22}, "charges_of_unlike_sites_e": {"Pt1": -1.19, "Pt2": -0.96}, "mean_basin_volumes_Å3": {"Sr": 16.8, "Pt": 25.2, "Si": 12.6, "As": 19.2}}, "structure": {"cell": {"a": 4.224, "c": 20.053}, "sites": [["Sr", "4e", 0, 0, 0.1314], ["Pt", "4e", 0, 0, 0.3143], ["Pt", "4f", 0, 0.5, 0.5031], ["Si", "4e", 0, 0, 0.4298], ["As", "2c", 0, 0.5, 0.25]], "relaxed_in": "r²SCAN", "starting_structure": "a calculated one, made by putting other elements into a structure from the Materials Project or the Crystallography Open Database and relaxing it with the learned potential PET-OMat"}, "ground_state": {"method": "r²SCAN", "program": "our DFT code", "energy_above_hull_meV_per_atom": 60, "magnetic_order": "none"}, "run_times": {"this_property": ["Our DFT code, r²SCAN single point with Bader charges (9 atoms, 576 k-points): 39 s on 4 vCPUs (AMD EPYC)."]}}